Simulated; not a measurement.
{"formula": "Rb2CuV2O4(PO4)2", "space_group": "P2_1/c", "property": "electronic permittivity and Born charges", "method": {"name": "HSE06 perturbation theory, with the ions held, on the structure from r²SCAN, in its magnetic order", "program": "dft", "known_error": "In our tests of HSE06 on 15 magnetic insulators, beside four in which it gave no value or didn't finish, the electronic permittivity was typically 6% from the measured one, and no crystal's mean error was much over 10%, except in two compounds of Eu, whose values were 20 and 51% too high."}, "notes": ["The indices and the reflectance, at normal incidence, hold well below the gap and above the vibrations, and the polarisability is by Clausius and Mossotti's relation. A single permittivity is a mean over directions, and the single index and the reflectance follow from the mean electronic permittivity. The principal indices are listed lowest first, and the birefringence is their spread.", "Tensors have x along a and y in the plane of a and b, and a Born tensor is that of the atom at its site's listed position, with a row for each direction of the field. An element's sites are numbered in the structure's order.", "The structure's stability wasn't tested in HSE06.", "The remaining notes are on the crystal's structure and ground state.", "r²SCAN can choose the wrong magnetic order, or give one to a crystal that really has none."], "caution": "The crystal's structure or ground state is in some doubt; see the notes after the results.", "structure": {"cell": {"a": 4.965, "b": 11.406, "c": 9.558, "beta": 94.31}, "sites": [["Rb", "4e", 0.07, 0.1335, 0.3923], ["Cu", "2a", 0, 0, 0], ["V", "4e", 0.4442, 0.6106, 0.7534], ["P", "4e", 0.4878, 0.6407, 0.4223], ["O", "4e", 0.1279, 0.6203, 0.7814], ["O", "4e", 0.1871, 0.6144, 0.3966], ["O", "4e", 0.3368, 0.0332, 0.1156], ["O", "4e", 0.4083, 0.0181, 0.6374], ["O", "4e", 0.4324, 0.1715, 0.923], ["O", "4e", 0.4289, 0.2429, 0.1692]], "relaxed_in": "r²SCAN", "starting_structure": "a measured one from the Crystallography Open Database"}, "values": {"electronic_permittivity": 2.88, "refractive_index": 1.7, "principal_refractive_indices": [1.67, 1.71, 1.712], "birefringence": 0.042, "reflectance_below_the_gap": 0.067, "electronic_polarisability_Å3_per_formula_unit": 24.8, "electronic_permittivity_tensor": [[2.9, 0, 0.06], [0, 2.93, 0], [0.06, 0, 2.82]], "born_charges_e": [{"site": "Rb", "mean": 1.33, "tensor": [[1.31, -0.03, 0.03], [0.1, 1.31, 0.11], [0.07, 0.07, 1.36]]}, {"site": "Cu", "mean": 1.95, "tensor": [[2.82, -0.52, 0.28], [-0.27, 1.47, 0.42], [0.2, 0.28, 1.54]]}, {"site": "V", "mean": 3.72, "tensor": [[3.23, -0.14, 0.29], [0.17, 4.34, 0.63], [0.39, 0.69, 3.58]]}, {"site": "P", "mean": 3.96, "tensor": [[3.48, -0.41, -0.14], [0.41, 4.39, -0.75], [-0.4, -0.3, 4.0]]}, {"site": "O1", "mean": -1.23, "tensor": [[-2.22, 0.06, 0.18], [0.16, -0.78, -0.23], [-0.03, -0.21, -0.7]]}, {"site": "O2", "mean": -1.6, "tensor": [[-2.25, -0.47, 0.04], [-0.62, -1.38, 0.19], [0.08, 0.18, -1.17]]}, {"site": "O3", "mean": -1.82, "tensor": [[-1.68, -0.56, -0.09], [-0.46, -2.29, 0.48], [0.01, 0.54, -1.5]]}, {"site": "O4", "mean": -1.37, "tensor": [[-1.12, -0.59, -0.76], [-0.5, -1.59, -0.61], [-0.57, -0.47, -1.41]]}, {"site": "O5", "mean": -1.9, "tensor": [[-1.12, 0.19, 0.21], [0.25, -1.41, -0.14], [0.25, 0, -3.18]]}, {"site": "O6", "mean": -2.05, "tensor": [[-1.05, -0.11, 0.1], [0.02, -3.32, -1.37], [0.1, -1.42, -1.77]]}]}, "ground_state": {"method": "r²SCAN", "program": "dft", "energy_above_hull_meV_per_atom": 0, "magnetic_order": "ferromagnetic", "kind_of_order_is_decided_in_this_method": false}, "notes_on_the_results": {"notes": ["The remaining notes are on the crystal's structure and ground state.", "The magnetic order is undecided, since the lowest states are too close to rank with confidence.", "Without a U, the gap in r²SCAN of a compound with moments on an open d shell can be several times too narrow."]}, "run_times": {"this_property": ["HSE06 single point (38 atoms, 8 k-points, spin-polarised): 91 s on 16 vCPUs (Intel Xeon).", "HSE06 DFPT permittivity and Born charges with their ground state (38 atoms, 8 k-points, further k-points of its own for the field's response, spin-polarised): 17 min on 32 vCPUs (Intel Xeon).", "Together these used 9.5 vCPU-hours."]}}